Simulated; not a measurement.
{"formula": "ZnGeO3", "space_group": "R-3", "property": "electric field gradients and quadrupole couplings", "method": {"name": "r²SCAN", "program": "dft", "known_error": "In our tests on 74 crystals, 83 quadrupole couplings of various elements lay typically 10% from the measured ones, and within 25% four times in five, though small ones can be far off."}, "notes": ["The gradients are for atoms at rest. Vzz is the tensor's principal value of largest size. A coupling is the size of eQVzz/h, for the isotope's tabulated quadrupole moment Q (Stone, IAEA, INDC(NDS)-0833, 2021).", "The remaining notes are on the crystal's structure and ground state.", "The gap in r²SCAN is typically 20 to 30% too narrow, by our tests."], "caution": "The crystal's structure or ground state is in some doubt; see the notes after the results.", "values": {"sites": {"Zn": {"Vzz_1e21_V_per_m2": 3.5, "asymmetry": 0.0, "Vzz_axis": "along c", "isotope": "67Zn", "quadrupole_coupling_size_MHz": 10.3, "highest_NQR_line_MHz": 3.1}, "Ge": {"Vzz_1e21_V_per_m2": 1.82, "asymmetry": 0.0, "isotope": "73Ge", "quadrupole_coupling_size_MHz": 8.63, "highest_NQR_line_MHz": 1.44}, "O": {"Vzz_1e21_V_per_m2": -7.36, "asymmetry": 0.42, "isotope": "17O", "quadrupole_coupling_size_MHz": 4.55, "highest_NQR_line_MHz": 1.32}}}, "structure": {"cell": {"a": 4.966, "c": 13.853}, "sites": [["Zn", "6c", 0, 0, 0.1326], ["Ge", "6c", 0, 0, 0.3437], ["O", "18f", 0.015, 0.3766, 0.9237]], "relaxed_in": "r²SCAN", "starting_structure": "a calculated one from the Materials Project"}, "ground_state": {"method": "r²SCAN", "program": "dft", "energy_above_hull_meV_per_atom": 16, "magnetic_order": "none"}, "notes_on_the_results": {"notes": ["The remaining notes are on the crystal's structure and ground state.", "Learned potentials relaxed some other structures of this formula and put them higher, and DFT didn't calculate them, so one may still be lower."]}, "run_times": {"this_property": ["r²SCAN single point with electric field gradients (10 atoms, 432 k-points): 6 s on 4 vCPUs (AMD EPYC)."]}}